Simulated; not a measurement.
{"formula": "NbCrMnAl", "space_group": "F-43m", "property": "band gap", "method": {"name": "HSE06, without phonons or spin–orbit coupling", "program": "dft", "known_error": "In our tests on 44 magnetic insulators of 3d metals, HSE06 missed the measured gap, mostly an edge of absorption, by 0.7 eV on average, and was usually too wide."}, "notes": ["HSE06's band edges were sought on its k-mesh, at points where the ground state's bands lie at or near their edges, and where its own levels pointed to a narrower gap. So a place that symmetry doesn't fix is usually taken from those bands, and is only rough.", "HSE06 can open a false gap in a magnetic chalcogenide, pnictide or intermetallic compound of V, Cr, Fe, Co or Ni that is really a metal, or make a real gap far too wide: in one of our tests three times the measured one.", "Coordinates of k are in the reciprocal axes of the conventional cell.", "The remaining notes are on the crystal's structure and ground state.", "r²SCAN puts the magnetic metals Cr, Fe and Co too low in energy beside many of their compounds, so one that has been made can seem unstable, most of all where that element is among its competing phases.", "r²SCAN can give a metal moments that are too large, or that the real one lacks, and can choose the wrong order."], "structure": {"cell": {"a": 6.061}, "sites": [["Nb", "4a", 0, 0, 0], ["Cr", "4c", 0.25, 0.25, 0.25], ["Mn", "4d", 0.75, 0.75, 0.75], ["Al", "4b", 0.5, 0.5, 0.5]], "relaxed_in": "r²SCAN", "starting_structure": "a calculated one from the Open Quantum Materials Database"}, "values": {"band_gap_eV": 0.46, "gap_type": "direct", "valence_top_at": "near k = (0.6, 0.6, 0)", "conduction_bottom_at": "near k = (0.6, 0.6, 0)", "least_direct_gap_eV": 0.46}, "ground_state": {"method": "r²SCAN", "program": "dft", "energy_above_hull_meV_per_atom": 37, "band_gap_eV": 0.0, "magnetic_order": "ferrimagnetic"}, "notes_on_the_results": {"notes": ["Both edges belong to the minority spin."]}, "run_times": {"this_property": ["HSE06 single point with band energies, 3 runs (4 atoms, 7×7×7 k-mesh, spin-polarised): from 2.3 min (bands at 6 k-points) to 4.3 min (bands at 11 k-points) on 16 vCPUs (AMD EPYC), summing to 10 min.", "HSE06 single point (4 atoms, 7×7×7 k-mesh, spin-polarised): 20 s on 16 vCPUs (AMD EPYC).", "Together these used 2.8 vCPU-hours."]}}